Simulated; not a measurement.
{"formula": "YFeCrO5", "space_group": "P2_1/c", "property": "band gap and magnetic moments under pressure", "method": {"name": "r²SCAN+U (U = 2.5 eV on Fe and 1 eV on Cr), from cells of slightly less and more volume with the shape and atoms relaxed, at 0 K", "program": "dft", "known_error": "In our tests of r²SCAN on nine mostly stiff crystals without moments, the gap's dE/d ln V was on average 1.0 eV from the measured one and its dE/dP 7 meV per GPa, though a soft crystal's error per GPa can be many times that, and those tests say nothing of a magnet's slopes."}, "notes": ["The remaining notes are on the crystal's structure and ground state.", "In our tests on oxides, the gap in r²SCAN with a U missed measured ones by 0.5 eV on average, and was about as often too wide as too narrow.", "r²SCAN+U can choose the wrong magnetic order, or give one to a crystal that really has none.", "With a U, an order of the d orbitals can distort a crystal far more than it really does."], "caution": "Some of these results are doubtful; see the notes after them.", "values": {"gap_slope_with_pressure_meV_per_GPa": -11.9, "gap_slope_with_log_volume_eV": 2.08, "least_direct_gap_slope_with_log_volume_eV": 0.8, "log_moment_slope_with_log_volume": 0.19, "hydrostatic_bulk_modulus_GPa": 174}, "structure": {"cell": {"a": 5.745, "b": 7.3, "c": 8.514, "beta": 90.14}, "sites": [["Y", "4e", 0.0028, 0.134, 0.1687], ["Fe", "4e", 0.4955, 0.1101, 0.8543], ["Cr", "4e", 0.2499, 0.5023, 0.9968], ["O", "4e", 0.0096, 0.1615, 0.4427], ["O", "4e", 0.2384, 0.1048, 0.7039], ["O", "4e", 0.2454, 0.6103, 0.8004], ["O", "4e", 0.2665, 0.5013, 0.5024], ["O", "4e", 0.494, 0.648, 0.0724]], "relaxed_in": "r²SCAN+U (U = 2.5 eV on Fe and 1 eV on Cr)", "starting_structure": "a guess, made by putting other elements into another crystal's structure, and relaxing or resizing it with learned potentials"}, "ground_state": {"method": "r²SCAN+U", "program": "dft", "energy_above_hull_meV_per_atom": 10, "band_gap_eV": 0.43, "magnetic_order": "ferrimagnetic"}, "notes_on_the_results": {"notes": ["With 2% less and more volume (steps of 0.02 in ln V), and the shape and atoms relaxed, in the same magnetic order, the pressure changes by +3.61 and −3.36 GPa, which is a bulk modulus of 174 GPa. Each 1% of volume changes a by 0.22%, b by 0.56% and c by 0.22%, and the angles too.", "The r²SCAN+U gap changes by −41 meV when squeezed and by +42 meV when stretched, so dE/d ln V is 2.08 eV and dE/dP is −11.9 meV per GPa.", "The least direct gap changes by −17 meV when squeezed and by +15 meV when stretched, so its dE/d ln V is 0.80 eV and its dE/dP is −4.6 meV per GPa.", "The integral of the spin density's size, which is 0.87 μB per atom, changes by −0.38% when squeezed and by +0.39% when stretched, so d ln m/d ln V is 0.19. The net moment doesn't change.", "A slope of under 1 eV in the volume is within the method's error, so even its sign is unsure.", "The remaining notes are on the crystal's structure and ground state.", "The crystal's relaxation began in space group Pbam with 32 atoms in the primitive cell, and didn't keep that symmetry."]}, "run_times": {"this_property": ["r²SCAN+U relaxation in a fixed cell, 7 runs (32 atoms, 120 k-points, spin-polarised): from 44 s (1 step) to 2.6 min (7 steps) on 16 vCPUs (AMD EPYC), summing to 12 min.", "r²SCAN+U single point with band energies, 3 runs (32 atoms, 120 k-points, spin-polarised): from 47 s to 54 s (both of those: bands at 37 k-points) on 16 vCPUs (AMD EPYC), summing to 2.5 min.", "Together these used 3.8 vCPU-hours."]}}